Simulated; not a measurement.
{"formula": "Y2AgZn16", "space_group": "R3m", "property": "Bader charges", "method": {"name": "r²SCAN, with Bader's analysis of the density", "program": "our DFT code", "known_error": "In our tests on over 100 crystals, our DFT code's and VASP's mean charges of an element differed by 0.01 e in the median, and by about 0.3 e at most, in perchlorates, where our DFT code's match a calculation with all the electrons."}, "notes": ["Sites are numbered by element in the order of the structure's list, and are given only where an element's atoms differ by 0.05 e or more.", "A Bader charge is not an oxidation state: in a salt it's usually smaller, and in an alloy it also counts how the atoms share the space.", "Our own script averages the atoms' charges, and gives any maximum of the density on a bond between two like atoms of a non-metal or metalloid to those atoms.", "Electrons between the atoms, as in an electride, count as an atom's unless the density has a maximum there."], "structure": {"cell": {"a": 8.887, "c": 13.017}, "sites": [["Y", "3a", 0, 0, 0], ["Y", "3a", 0, 0, 0.3235], ["Ag", "3a", 0, 0, 0.5638], ["Zn", "3a", 0, 0, 0.7679], ["Zn", "9b", 0.1625, 0.8375, 0.1486], ["Zn", "9b", 0.1677, 0.8323, 0.4952], ["Zn", "9b", 0.1711, 0.8289, 0.8419], ["Zn", "18c", 0.0376, 0.3707, 0.3284]], "relaxed_in": "r²SCAN", "starting_structure": "a calculated one from the Alexandria database"}, "values": {"mean_charges_e": {"Y": 1.63, "Ag": -0.47, "Zn": -0.17}, "charges_of_unlike_sites_e": {"Zn1": -0.08, "Zn2": -0.2, "Zn3": -0.11, "Zn4": -0.23, "Zn5": -0.18}, "mean_basin_volumes_Å3": {"Y": 16.4, "Ag": 18.7, "Zn": 15.3}}, "ground_state": {"method": "r²SCAN", "program": "our DFT code", "energy_above_hull_meV_per_atom": 0, "magnetic_order": "none"}, "run_times": {"this_property": ["Our DFT code, r²SCAN single point with Bader charges (19 atoms, 400 k-points): 41 s on 16 vCPUs (AMD EPYC)."]}}